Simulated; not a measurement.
{"formula": "Cs2LiGaBi2", "space_group": "Ibam", "property": "electric field gradients and quadrupole couplings", "method": {"name": "r²SCAN+rVV10", "program": "dft", "known_error": "In our tests on 74 crystals, 83 quadrupole couplings of various elements lay typically 10% from the measured ones, and within 25% four times in five, though small ones can be far off."}, "notes": ["The gradients are for atoms at rest. Vzz is the tensor's principal value of largest size. A coupling is the size of eQVzz/h, for the isotope's tabulated quadrupole moment Q (Stone, IAEA, INDC(NDS)-0833, 2021, and for Bi arXiv:2503.19488). The gradients are calculated with harder PAW data than usual, which can change the gradients at elements other than Bi by about a tenth.", "Spin–orbit coupling is left out, which can move the gradients at and beside Bi. In our tests it moved some heavy elements' by next to nothing, and Bi's in Bi₂Se₃ by over half.", "The remaining notes are on the crystal's structure and ground state.", "Without spin–orbit coupling, the gap in r²SCAN+rVV10 of a compound of Pb, Bi or Po can be far wider than the real one, as it is in PbTe and Bi₂Te₃.", "With spin–orbit coupling a gap in r²SCAN+rVV10 is usually too narrow, so it needn't be nearer the real one than the gap without."], "structure": {"cell": {"a": 7.124, "b": 17.186, "c": 7.106}, "sites": [["Cs", "8j", 0.2361, 0.1694, 0], ["Li", "4a", 0, 0, 0.25], ["Ga", "4b", 0.5, 0, 0.25], ["Bi", "8j", 0.226, 0.4129, 0]], "relaxed_in": "r²SCAN+rVV10", "starting_structure": "a calculated one from the Alexandria database"}, "values": {"sites": {"Cs": {"Vzz_1e21_V_per_m2": -2.73, "asymmetry": 0.51, "isotope": "133Cs", "quadrupole_coupling_size_MHz": 0.227, "highest_NQR_line_MHz": 0.047}, "Li": {"Vzz_1e21_V_per_m2": 0.084, "asymmetry": 0.72, "isotope": "7Li", "quadrupole_coupling_size_MHz": 0.081, "highest_NQR_line_MHz": 0.044}, "Ga": {"Vzz_1e21_V_per_m2": 1.03, "asymmetry": 0.04, "isotope": "69Ga", "quadrupole_coupling_size_MHz": 4.26, "highest_NQR_line_MHz": 2.13}, "Bi": {"Vzz_1e21_V_per_m2": -49.1, "asymmetry": 0.19, "Vzz_axis": "at 89° to its shortest bond (to Ga)", "isotope": "209Bi", "quadrupole_coupling_size_MHz": 501, "highest_NQR_line_MHz": 83.2}}}, "ground_state": {"method": "r²SCAN+rVV10", "program": "dft", "energy_above_hull_meV_per_atom": 0, "magnetic_order": "none"}, "notes_on_the_results": {"notes": ["By Löwdin's projections, Bi's p orbital along the axis of Vzz holds 1.47 electrons, and the two across it 1.14 each on average. These counts move charge from anions to cations, so they compare only between sites with like neighbours, and to about 0.03 electron. In our tests such counts followed large changes of a gradient, but not always those of about 10%.", "The remaining notes are on the crystal's structure and ground state.", "Spin–orbit coupling takes the ground state's density of states at the Fermi level from 0.00 to 0.02 per eV per atom."]}, "run_times": {"this_property": ["r²SCAN+rVV10 single point with electric field gradients (12 atoms, 120 k-points, 800 eV cutoff): 4.0 min on 4 vCPUs (Intel Xeon).", "r²SCAN+rVV10 single point (12 atoms, 120 k-points): 40 s on 4 vCPUs (Intel Xeon).", "Together these used 18 vCPU-minutes."]}}